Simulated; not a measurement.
{"formula": "YBiO4", "space_group": "P2/c", "property": "point defect", "of": {"defect": "Bi on Y's site"}, "method": {"name": "HSE06 supercell at one k-point, with the atoms held where r²SCAN left them after a search in PBEsol, and corrected for its size", "program": "VASP 6.6.1, with our DFT code for the band gap and the permittivities, and pydefect 0.10.1 for the correction"}, "notes": ["Charges from +2 to 0 were calculated, in a supercell of 72 atoms whose images lie 9.6 Å apart. There, at one mean-value k-point, away from Γ, VASP relaxed eleven defect structures with PBEsol, and then, with r²SCAN, the best at each charge that the defect held. A relaxation stops, often at its first step in the second functional, once it is predicted to gain under 4 meV more in the first or 8 meV in the second, and that gain is counted. One that runs out of steps may have up to 50 meV left. The size correction (after Kumagai and Oba) uses a static permittivity of 18 to 32 by axis.", "Only the nearest neighbours are listed, so longer bonds may be left out.", "The remaining notes are on the crystal's structure and ground state.", "The gap in r²SCAN is typically 20 to 30% too narrow, by our tests."], "caution": "Some of these results are doubtful; see the notes after them.", "structure": {"cell": {"a": 5.251, "b": 5.509, "c": 5.469, "beta": 94.39}, "sites": [["Y", "2e", 0, 0.2341, 0.25], ["Bi", "2f", 0.5, 0.7147, 0.25], ["O", "4g", 0.2442, 0.0593, 0.5709], ["O", "4g", 0.2529, 0.4508, 0.9779]], "relaxed_in": "r²SCAN", "starting_structure": "a calculated one, made by putting other elements into a structure from the Materials Project or the Crystallography Open Database and relaxing it with the learned potential PET-OMat"}, "values": {"host_band_gap_eV": 2.16, "stable_charges": [2, 0], "further_charges_may_be_stable": true, "transition_levels": [{"charges": "+2/0", "above_valence_band_eV": 1.14, "below_conduction_band_eV": 1.02}]}, "ground_state": {"method": "r²SCAN", "program": "our DFT code", "energy_above_hull_meV_per_atom": 0, "magnetic_order": "none"}, "notes_on_the_results": {"notes": ["VASP then ran HSE06 on four of the defect's structures and on the perfect cell, with the atoms held. Those are the states that were stable in r²SCAN or might become so, and the hybrid hasn't tested any other charge. The valence-band top is the perfect cell's highest level, moved by r²SCAN's step from its k-point to the true top, and the gap of 2.2 eV is HSE06's by our DFT code. These values leave out spin–orbit coupling, which widens the ground state's gap by 0.03 eV.", "As the Fermi level rises through the gap, the defect's charge goes from +2 to 0. (+2/0) lies 1.14 eV above the valence-band top and 1.02 eV below the conduction-band bottom. It takes more than one electron at once, but there the charge +1 lies 0.05 eV higher, so near that a negative U isn't shown. No negative state was found to be stable in the gap.", "Counting from the valence-band top, the study from r²SCAN's energies, in the same gap, has (+2/+1) at 1.36 eV; (+1/0) at 1.44 eV. That study's energy at a charge of +1 isn't plain r²SCAN's, whose self-interaction tends to spread a carrier. The trapped electron's energy is taken from its orbital, as calculated in the same structure without that carrier. Not all of that study's levels are settled.", "At a charge of +2, it has 8 O at 2.20 to 2.36 Å, where Y had 8 O at 2.30 to 2.47 Å. At a charge of 0, it has 8 O at 2.32 to 2.60 Å, where Y had 8 O at 2.30 to 2.47 Å.", "With self-interaction taken out, the study in r²SCAN traps an electron 0.80 eV from the conduction-band bottom, at a charge of +1. Methods can differ by half an eV or more on such a carrier, even on one structure.", "No run was made at a negative charge, since the search stops where PBEsol shows no level of the defect's own for more electrons, so such a state isn't ruled out. Not every starting structure settled in the search for a distortion that traps an electron at a charge of +2, so a lower state at a charge of +1 may have been missed."], "on_the_method": {"known_error": "This sort of defect wasn't checked systematically, but donors' levels deeper than 0.1 eV were 0.3 eV from measured ones on average, and anion vacancies' 0.5 eV."}}, "run_times": {"this_property": ["Our DFT code, r²SCAN single point (12 atoms, 60 k-points): 5 s on 4 vCPUs (Intel Xeon 6975P-C).", "Our DFT code, HSE06 single point with band energies (12 atoms, 90 k-points, bands at 1 k-point): 70 s on 16 vCPUs (AMD EPYC).", "Our DFT code, r²SCAN single point with band energies (12 atoms, 126 k-points, bands at 4 k-points): 10 s on 4 vCPUs (AMD EPYC).", "Our DFT code, r²SCAN DFPT Γ-point phonons, permittivity and Born charges with their ground state (12 atoms, 150 k-points, further k-points of its own for the field's response): 2.1 min on 16 vCPUs (AMD EPYC).", "pydefect, finite-size charge corrections, 14 runs: 2 to 4 s each on 4 vCPUs, summing to 38 s.", "Its runs, timed or not, include those on the perfect crystal, and the semilocal search for the defect's structures."]}}